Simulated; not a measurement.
{"formula": "Y6PtSe5", "space_group": "C2/m", "property": "relaxed structure and formation energy", "method": {"name": "r²SCAN", "program": "dft", "known_error": "On compounds other than oxides and halides in our tests, it missed measured formation enthalpies by 0.06 eV per atom and volumes by 1.6% on average. Its competing phases and elements may have used any of our builds. Put on one zero, their energies agreed within 0.13 meV per atom in nine of ten, but about one magnetic run in fifty ended in another state."}, "notes": ["A learned potential took the relaxation's first steps, and DFT finished it. No distortion of lower symmetry was looked for, except any that an order of spins or orbitals brings, so the crystal may be unstable against one.", "The values with spin–orbit coupling rest on a further run, with no atom moved. All the others leave it out.", "The hull is built from a list of measured and predicted phases of these elements, in the same method. Most of those were relaxed by a learned potential and then loosely by DFT, which in a few left the potential's cell as it was.", "In our tests the cohesive energies of 22 transition metals missed by 0.4 eV per atom on average, and a compound carries its elements' errors in proportion.", "The states at the Fermi level are averaged over about 0.1 eV.", "A label such as Y1 counts that element's sites, in the structure's order.", "The formation energy is relative to hcp Y (ferromagnetic in r²SCAN, unlike the real metal; the moments lower that metal by about 40 meV per Y atom), fcc Pt and trigonal Se.", "Our list of phases has no other structure of this formula, so none was compared."], "values": {"formation_energy_eV_per_atom": -1.953, "energy_above_hull_meV_per_atom": 0, "cohesive_energy_eV_per_atom": 5.54, "band_gap_eV": 0.0, "states_at_fermi_level_per_eV_per_atom": 0.26, "unenhanced_sommerfeld_coefficient_mJ_per_K2_per_mol_of_atoms": 0.61, "density_g_per_cm3": 6.34, "volume_Å3_per_atom": 24.52, "magnetic_order": "none", "formation_energy_with_spin_orbit_eV_per_atom": -1.954, "band_gap_with_spin_orbit_eV": 0.0, "states_at_fermi_level_with_spin_orbit_per_eV_per_atom": 0.28, "dimensions_of_bonding": 3, "is_polar": false, "nearest_neighbours_Å": {"Y–Pt": 2.76, "Y–Se": 2.91}, "neighbours": {"Y1": "1 Pt at 2.78 Å and 5 Se (2 at 2.91, 2 at 2.97 and 1 at 3.03 Å)", "Y2": "1 Pt at 2.76 Å and 5 Se (3 at 2.91, 1 at 2.92 and 1 at 2.98 Å)", "Pt": "6 Y (4 at 2.76 and 2 at 2.78 Å) [octahedron]", "Se1": "6 Y (4 at 2.91 and 2 at 3.03 Å)", "Se2": "6 Y (4 at 2.91 and 2 at 2.92 Å)", "Se3": "6 Y (2 at 2.91, 2 at 2.97 and 2 at 2.98 Å)"}, "shortest_distances_of_other_pairs_Å": {"Y–Y": 3.9}, "lowest_mixture_of_other_formulas": [{"formula": "YSe", "space_group": "P6_3/mmc", "share_of_atoms": 0.667, "formation_energy_eV_per_atom": -2.01, "structure_is_from": "OQMD"}, {"formula": "Y2PtSe", "space_group": "Cmcm", "share_of_atoms": 0.333, "formation_energy_eV_per_atom": -1.69, "structure_is_from": "Alexandria"}], "energy_above_that_mixture_meV_per_atom": -50}, "structure": {"cell": {"a": 7.13, "b": 12.326, "c": 7.107, "beta": 109.58}, "sites": [["Y", "4i", 0.2369, 0, 0.7583], ["Y", "8j", 0.2368, 0.1586, 0.2378], ["Pt", "2a", 0, 0, 0], ["Se", "2d", 0, 0.5, 0.5], ["Se", "4g", 0, 0.3343, 0], ["Se", "4h", 0, 0.1751, 0.5]], "relaxed_in": "r²SCAN", "before_relaxation": {"source": "a calculated one from the Alexandria database", "space_group": "C2/m", "cell": {"a": 7.132, "b": 12.349, "c": 7.108, "beta": 109.67}, "sites": [["Y", "4i", 0.2407, 0, 0.7554], ["Y", "8j", 0.2395, 0.1612, 0.2397], ["Pt", "2a", 0, 0, 0], ["Se", "2d", 0, 0.5, 0.5], ["Se", "4g", 0, 0.3346, 0], ["Se", "4h", 0, 0.174, 0.5]]}}, "notes_on_the_results": {"notes": ["Through its 5 Se, each Y shares edges with 8 Y, and corners with 9 Y (Y–Se–Y 83 to 180°). That count leaves out Pt.", "The YSe in the mixture lies 3 meV per atom below a measured form, which is in space group Fm-3m (COD 1538958).", "The relaxed crystal is itself among the listed phases, one from Alexandria.", "No lower state came from starting with parallel spins.", "It has no gap, as the valence and conduction bands overlap, by at least 0.41 eV.", "With spin–orbit coupling it has no gap, as the valence and conduction bands overlap by at least 0.41 eV. Without it there is none, as they overlap by at least 0.41 eV. The two overlaps come from different k-points, so a change in them needn't all be the coupling's."]}, "run_times": {"relaxation_and_ground_state": ["The learned potential PET-MAD, first guess at the structure, which DFT may not use (12 atoms): 15 s on 4 vCPUs (AMD EPYC).", "r²SCAN single point, 2 runs (12 atoms): 18 s (5×5×5 k-mesh, light settings) and 24 s (36 k-points, spin-polarised) on 4 vCPUs (AMD EPYC).", "r²SCAN single point, 3 runs (12 atoms): from 11 s (5×5×5 k-mesh, spin-polarised, light settings) to 14 s (288 k-points) on 16 vCPUs (AMD EPYC), summing to 37 s.", "r²SCAN relaxation (12 atoms, 135 k-points, 5 steps): 14 s on 16 vCPUs (AMD EPYC).", "r²SCAN single point with band energies, 3 runs (12 atoms, 180 k-points): from 11 s (bands at 25 k-points) to 21 s (bands at 260 k-points) on 16 vCPUs (AMD EPYC), summing to 43 s.", "r²SCAN single point with density of states (12 atoms, 4×4×4 k-mesh, 8×8×8 k-mesh for the density of states): 12 s on 16 vCPUs (AMD EPYC).", "r²SCAN+SOC single point with density of states (12 atoms, 4×4×4 k-mesh, 8×8×8 k-mesh for the density of states): 40 s on 16 vCPUs (AMD EPYC).", "r²SCAN+SOC single point with band energies (12 atoms, 4×4×4 k-mesh, bands at 13 k-points): 18 s on 16 vCPUs (AMD EPYC).", "Together these used 48 vCPU-minutes."]}}